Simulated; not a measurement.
{"step": "Al(C2H5)3* + TiF4* → Al(C2H5)3F* + TiF3*", "face": "γ-TiAl(110)", "about": "Part of a network of reactions for the thermal atomic layer deposition of TiAl on itself. The slab was cut from the crystal at rev-vdW-DF2's lattice (a = 2.808, c = 4.064 Å), and is 8.4 Å thick, with its lowest 57% of atoms held and Al outermost. Its indices are those of the usual four-atom cell, whose a is √2 times that one. In rev-vdW-DF2 it had the lowest surface energy, by only 1 to 3%, of 8 endings of 5 low-index faces that aren't polar, each in its smallest cell, at chemical potentials midway between those of the film's equilibria with its two neighbouring solids. In rev-vdW-DF2's tests of this slab with Cl, CO and an adatom, a finer k-mesh than the energies' moved an energy of adsorption by up to 0.02 eV (1.3%), a wider cell (where the site was the same) by 0.02 eV (1.4%), and more held layers by 0.09 eV (6.0%), where the percentages are of those energies' mean size. The film is taken to be this form of the crystal, though it may grow in another, or be amorphous. The clean slab has no moment in rev-vdW-DF2, but r²SCAN+rVV10 has a magnetic state that is 5 meV an atom lower, which isn't used.", "method": "Plane-wave PAW DFT in our DFT code. rev-vdW-DF2 made the structures and vibrations, from starts that learned potentials proposed, and r²SCAN+rVV10, optB88-vdW and RPBE are single points on those structures. optB88-vdW is close kin to rev-vdW-DF2, so their agreement shows little, and RPBE has no dispersion, so it binds large fragments too weakly. A star marks what is adsorbed. Each fragment is alone in its cell on a clean face, where a film that grows is crowded and rough. Energies are electronic, with no zero-point energy unless they say so. The slab is Al64Ti48, with its lowest 64 atoms held, in a cell of 1.83 nm² by 27.5 Å, with a dipole correction. Its k-mesh is 2×2 shifted for structures and 2×2 shifted for energies, which are extrapolated from a Gaussian smearing of 0.2 eV. Each energy had a search for lower electronic states. rev-vdW-DF2's also tested for a magnet, and the other methods have spin only where it found one. Wavenumbers are with the slab held still, so by the reduced mass the stretch of a bond to one of its atoms is too low, by up to about half where that atom is much the lighter. Reactants and products are each at their lowest found, and apart, from runs that aren't among those timed here. For a metal complex that any cycle doses, a whole silane, H2, O2, O3 and N2O, that is only among the forms in which it lands from the gas. Atoms count as bonded within 1.22 times the sum of their covalent radii plus 0.1 Å, and hollows of different stacking aren't told apart.", "search": "The learned potential PET-MAD began 36 scans and 80 guesses with the bonds half made, and refined the lowest, which it also tried at 24 other places. Another learned potential climbed from 32 copies of the lowest tops. DFT tried 1 of the lowest paths, and a lower one may exist. Moves between sites and conformers are taken to be faster than the step. One calculator jumped between all these structures, which is the likely cause of any warning on its trajectory's energy.", "known_errors": ["Against 15 barriers of small molecules on Ru, Rh, Ir and NiAl, derived from measurements (three are those of functionals that match molecular beams, one of them RPBE), the mean absolute error was 0.41 eV (46% of the mean size) in rev-vdW-DF2, 0.50 (55%) in r²SCAN+rVV10, 0.35 (39%) in optB88-vdW and 0.16 (18%) in RPBE. On average rev-vdW-DF2 put the 7 from the gas 0.56 eV (77%) too low, the 5 splittings on the surface 0.29 eV (31%) too low and the 3 recombinations 0.28 eV (22%) too high. In rev-vdW-DF2, 29 differences between them of over 0.2 eV (0.87 on average) were 58% off, and 86% had the right sign. So rev-vdW-DF2 missed our pass mark (0.2 eV and 25%, with differences under 50% off and 85% right in sign). RPBE met it. Trends between faces are barely tested. No measured case had a halogen, a precursor or a large ligand, or was on Mo or a silicide.", "In all 26 whole reactions that were checked against tabulated enthalpies (of metal halides, carbonyls and RuO₄), all four methods put the way from the gaseous precursor to the film too far uphill, by a mean 1.6 to 1.9 eV a molecule (47% to 57% of the mean size). Their spread doesn't show this error, and how it's shared among the steps is unknown.", "A random 162 steps were searched again on PET-MAD alone, about three times as hard and from another seed. In rev-vdW-DF2 its top was over 0.1 eV lower (about 14% of a typical barrier) in 24, and that much higher in 11. Only 10 of the lower ones were converged saddles that lead to the products, and those were at most 0.5 eV lower.", "As a test of the program alone, VASP made r²SCAN+rVV10 single points on the same structures for 1099 steps of smaller fragments without spin. Its barriers differed from our DFT code's by a mean 0.004 eV (0.6% of their mean size), and by at most 0.03."], "outcome": "On the lowest proposed path DFT couldn't converge this step's saddle, so the barrier is only an estimate, which may be too high or too low. The top is no stationary point: DFT relaxed it with its reacting coordinates held where PET-MAD's path was highest, and with springs on any other bond within the adsorbate that was about to part. ", "reaction_energy_eV": {"rev-vdW-DF2": 0.56, "r²SCAN+rVV10": 0.76, "optB88-vdW": 0.4, "RPBE": 0.12, "range": "0.64 eV, 139% of their mean size (0.36 eV without RPBE)", "signs": "agree"}, "in_rev-vdW-DF2": {"apart": {"Al(C2H5)3*": "Al to 2 Al and 1 Ti; C to 1 Al (×2)", "TiF4*": "Ti to 4 Al and 1 Ti; F to 1 Al (×4)", "Al(C2H5)3F*": "C to 1 Al; F to 1 Al", "TiF3*": "Ti to 4 Al and 1 Ti; F to 1 Al (×3)"}, "at_the_top": {"bonds_to_the_slab_Å": {"Al1–Al(s)": [3.07], "C16–Al(s)": [2.14], "Ti23–Ti(s)": [2.63], "Ti23–Al(s)": [2.81, 2.85, 2.85, 2.9], "F24–Al(s)": [1.9], "F25–Al(s)": [1.91], "F26–Al(s)": [1.87], "F27–Al(s)": [1.88]}, "own_bonds_Å": {"Al1–C2": 1.98, "C2–C5": 1.54, "Al1–C9": 1.99, "C9–C12": 1.53, "Al1–C16": 2.41, "C16–C19": 1.53, "Al1–F24": 1.94, "Ti23–F24": 2.51, "Ti23–F25": 1.98, "Ti23–F26": 1.98, "Ti23–F27": 1.98}, "bader_charge_e": -2.44, "bader_charges_e": {"Al1": 2.2, "C2": -0.63, "C5": 0.03, "C9": -0.64, "C12": 0.03, "C16": -0.81, "C19": 0.01, "Ti23": 1.17, "F24": -0.98, "F25": -0.85, "F26": -0.84, "F27": -0.85}, "work_function_eV": {"clean": 4.27, "with_it": 4.26}, "d_band_centre_of_the_bonded_atoms_when_clean_eV": 1.13, "largest_move_of_a_slab_atom_Å": 0.44, "wavenumbers_cm-1": "57i 46 50 58 69 89 99 105 113 123 129 134 148 159 168 183 199 206 210 210 225 243 251 253 269 273 294 320 322 356 362 423 438 483 507 524 557 612 637 872 887 909 933 940 943 979 981 995 1164 1170 1180 1183 1207 1217 1352 1358 1364 1372 1387 1397 1431 1438 1440 1446 1450 1461 2863 2868 2887 2889 2903 2909 2913 2924 2946 2954 2970 2971 2972 2985 2992", "structure_Å": "Al1 0.00 0.00 2.70; C2 -1.26 0.64 4.08; H3 -1.91 -0.23 4.28; H4 -1.95 1.42 3.73; C5 -0.60 1.06 5.41; H6 -1.35 1.30 6.19; H7 0.02 1.96 5.30; H8 0.04 0.27 5.82; C9 1.47 -1.26 3.16; H10 1.61 -1.96 2.31; H11 1.04 -1.89 3.97; C12 2.83 -0.72 3.59; H13 3.55 -1.53 3.83; H14 3.31 -0.12 2.79; H15 2.76 -0.08 4.48; C16 1.18 2.09 2.49; H17 1.40 1.45 3.37; H18 2.22 2.38 2.23; C19 0.42 3.34 2.94; H20 0.79 3.72 3.91; H21 -0.66 3.15 3.06; H22 0.53 4.16 2.21; Ti23 -3.55 -2.12 1.42; F24 -1.23 -1.28 1.91; F25 -3.21 -4.00 1.90; F26 -5.43 -2.55 1.87; F27 -3.69 -0.20 1.89; Al(s) 1.01 1.75 0.38; Ti(s) -3.52 -2.15 -1.21; Al(s) -5.92 -3.02 0.13; Al(s) -3.57 -4.67 0.15; Al(s) -1.14 -1.32 0.01; Al(s) -3.52 0.37 0.10"}}, "notes": ["Whatever has over nine atoms other than H is in a wider cell than the rest. Each energy is taken against its own cell's clean slab."], "doubts": ["Some of these results are doubtful; see the notes after them."], "notes_on_the_results": {"doubts": ["TiF3* has a moment, but r²SCAN+rVV10 would make the whole slab a magnet. So that method ran without spin, and its energy includes rev-vdW-DF2's change with spin, of -0.01 eV.", "TiF3* has a moment in RPBE that differs from rev-vdW-DF2's by over 2 μB, so that energy may include the slab's own magnetism.", "The minimum just after the top lies 0.52 eV below the products apart, so the way back from there is that much higher."]}, "run_times": ["a search for a fragment's poses with the learned potential PET-MAD (134 atoms): 4,304 s on 16 vCPUs (Intel Xeon).", "a search for a step's saddles with the learned potential PET-MAD (139 atoms): 11,044 s on 16 vCPUs (Intel Xeon).", "rev-vdW-DF2 search for a saddle and its ends in our DFT code, with the learned potential PET-MAD choosing the steps (139 atoms): 10,147 s on 16 vCPUs (Intel Xeon).", "rev-vdW-DF2 relaxation of a slab in our DFT code (112 atoms): 58 s on 16 vCPUs (AMD EPYC).", "rev-vdW-DF2 single point on a slab in our DFT code, with a search for lower electronic states, 3 runs (112 to 139 atoms): 32 to 1,563 s each on 16 vCPUs (AMD EPYC, Intel Xeon).", "r²SCAN+rVV10 single point on a slab in our DFT code, with a search for lower electronic states, 2 runs (112 to 139 atoms): 96 to 213 s each on 16 vCPUs (AMD EPYC).", "optB88-vdW single point on a slab in our DFT code, with a search for lower electronic states, 2 runs (112 to 139 atoms): 53 to 74 s each on 16 vCPUs (AMD EPYC, Intel Xeon).", "RPBE single point on a slab in our DFT code, with a search for lower electronic states, 2 runs (112 to 139 atoms): 35 to 60 s each on 16 vCPUs (AMD EPYC, Intel Xeon).", "searches for saddles and their ends with a learned potential, and not DFT (139 atoms): 34 s on one shared H100.", "rev-vdW-DF2 force constants of an adsorbate by finite differences in our DFT code, 5 runs (139 atoms): 644 to 2,152 s each on 16 vCPUs (AMD EPYC, Intel Xeon)."]}